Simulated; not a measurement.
{"formula": "AgBiO3", "space_group": "R-3", "property": "surface energy and work function", "of": {"face": "(0 1 -1 2)", "termination": "O, with O at 0.30 Å and Ag at 0.41 Å beneath it as cut"}, "method": {"name": "r²SCAN on a slab", "program": "dft", "known_error": "In our r²SCAN tests, work functions were 0.2 eV too low on average and up to 0.7 (37 faces of 16 crystals), and five elements' mean surface energies within 21% of measurement; compounds' are untested."}, "notes": ["The surface stress is rough: in our test on one face of a metal, it went from 0.8 to 1.9 N/m with the mesh and the thickness.", "The cut breaks 5.7 Ag–O (2.33 Å) and 5.7 Bi–O (2.12 Å) bonds per nm², for the two new faces together.", "The slab is bare and stoichiometric. A learned potential (PET-OMat) chose its cut and starting positions, from which r²SCAN relaxed it. A reconstruction may have been missed, and no other thickness was tried.", "The values leave out spin–orbit coupling.", "The remaining notes are on the crystal's structure and ground state.", "r²SCAN puts Cu's and Ag's filled d levels too high, so such a compound's gap is typically 0.8 to 1.5 eV too narrow, and can close."], "caution": "Some of these results are doubtful; see the notes after them.", "values": {"surface_energy_J_per_m2": 0.62, "work_function_eV": null, "tensile_surface_stress_averaged_over_directions_N_per_m": 3.5, "outer_atoms_move_out_from_slab_middle_A": {"O": 0.4}}, "structure": {"cell": {"a": 5.682, "c": 15.803}, "sites": [["Ag", "6c", 0, 0, 0.1319], ["Bi", "6c", 0, 0, 0.3425], ["O", "18f", 0.015, 0.3862, 0.925]], "relaxed_in": "r²SCAN", "starting_structure": "a measured one from the Crystallography Open Database", "slab": {"atoms": 30, "thickness_A": 12.5, "surface_cell": {"a": 5.68, "b": 6.21, "gamma": 90.0}}}, "ground_state": {"method": "r²SCAN", "program": "dft", "energy_above_hull_meV_per_atom": 61, "magnetic_order": "none"}, "notes_on_the_results": {"notes": ["The crystal has next to no gap, but the slab has one of 0.38 eV, and its Fermi level is taken at the middle of that. So its levels are unreliable, and aren't given as values.", "Relaxing moves O atoms by up to 1.0 Å, so the values are of a face that has rearranged, and may no longer end as it was cut."]}, "run_times": {"this_property": ["The learned potential PET-OMat, first guess at the structure, which DFT may not use (10 atoms): 11 s on 4 vCPUs (AMD EPYC).", "The learned potential PET-OMat, screening and relaxations of candidate slabs, 3 runs (at most 112 atoms): from 61 s (1 face) to 5.5 min (14 faces) on 16 vCPUs, summing to 7.6 min.", "r²SCAN relaxation in a fixed cell, 4 runs (cell with vacuum): from 20 s (30 atoms, 49 k-points, 5 steps) to 5.4 min (60 atoms, 28 k-points, 12 steps) on 16 vCPUs (AMD EPYC), summing to 8.1 min.", "r²SCAN single point, 8 runs: from 27 s (10 atoms, 1,300 k-points) to 3.4 min (60 atoms, 50 k-points, cell with vacuum) on 16 vCPUs (AMD EPYC), summing to 8.9 min.", "r²SCAN single point with band energies (30 atoms, 90 k-points, bands at 29 k-points, cell with vacuum): 60 s on 16 vCPUs (AMD EPYC).", "Together these used 6.8 vCPU-hours.", "These runs were for 4 cuts of its faces together."]}}